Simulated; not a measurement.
{"formula": "Al2O3", "space_group": "R-3c", "property": "point defect", "of": {"defect": "interstitial Cu"}, "method": {"name": "HSE06 supercell at one k-point, with the atoms relaxed from where r²SCAN left them after a search in PBEsol, and corrected for its size, with r²SCAN's changes of energy in a larger supercell of 190 atoms", "program": "VASP 6.6.1, with our DFT code for the band gap and the permittivities, and pydefect 0.10.1 for the correction", "known_error": "Twelve levels of V to Ni in five semiconductors, none an oxide or halide, lay 0.2 eV too near the valence band on average and up to 0.75; those tests had no larger supercell and no relaxation in the hybrid. This method failed a later check on impurities of many sorts, though it would have passed without the cases in Ge. It missed 11 of 52 measured levels, and we allowed at most a fifth. With each missed one put at a band edge, it was off by 17% of the gap on average, and a guess of mid-gap by 24%. That leaves out 54 more, which it hadn't settled or hadn't been run for. Of the 33 in hosts other than Ge it missed 2, and was off by 9%, against that guess's 24%."}, "notes": ["Charges from +3 to −3 were calculated, in a supercell of 80 atoms whose images lie 9.5 Å apart. There, at one mean-value k-point, away from Γ, VASP relaxed 18 defect structures with PBEsol, and then, with r²SCAN, the best at each charge that the defect held. A relaxation stops, often at its first step in the second functional, once it is predicted to gain under 4 meV more in the first or 8 meV in the second, and that gain is counted. One that runs out of steps may have up to 50 meV left. The size correction (after Kumagai and Oba) uses a static permittivity of 9.3 to 11.3 by axis.", "VASP then relaxed the perfect cell and eight of the defect's structures in HSE06, on the same lattice. The perfect cell's atoms hardly moved. The valence-band top is the perfect cell's highest level, moved by r²SCAN's step from its k-point to the true top, and the gap of 8.1 eV is HSE06's by our DFT code.", "Where Cu has a partly filled d or f shell, its levels are less sure, since its starting structures and spins come from semilocal functionals, and a hybrid too can misplace such a shell.", "No charge more positive than +3 was calculated, though it may reach one, so a level may be missing. Each charge's spin was chosen at a k-point that splits degenerate levels, and in PBEsol unless another came close there, so a higher one may be the true one. Only its likeliest places were calculated, so a lower one may have been missed. Only the nearest neighbours are listed, so longer bonds may be left out.", "The remaining notes are on the crystal's structure and ground state.", "The gap in r²SCAN is typically 20 to 30% too narrow, by our tests."], "caution": "Some of these results are doubtful; see the notes after them.", "structure": {"cell": {"a": 4.759, "c": 12.995}, "sites": [["Al", "12c", 0, 0, 0.1481], ["O", "18e", 0.3064, 0, 0.25]], "relaxed_in": "r²SCAN", "starting_structure": "a measured one from the Crystallography Open Database"}, "values": {"host_band_gap_eV": 8.09, "stable_charges": null, "transition_levels": [{"charges": "+3/+2", "above_valence_band_eV": 0.71, "below_conduction_band_eV": 7.39}, {"charges": "+2/+1", "above_valence_band_eV": 2.76, "below_conduction_band_eV": 5.34}, {"charges": "+1/-1", "above_valence_band_eV": null, "below_conduction_band_eV": null}], "capture_of_a_carrier": {"charge_before": 2, "captures": "electron", "zero_phonon_line_eV": 5.34, "relaxation_energy_eV": 1.51, "mean_phonon_energy_meV": 88, "huang_rhys_factor": 17.1, "classical_barrier_to_nonradiative_capture_eV": 2.43, "emission_peak_if_radiative_eV": 3.83, "emission_width_at_300_K_eV": 0.89}}, "ground_state": {"method": "r²SCAN", "program": "our DFT code", "energy_above_hull_meV_per_atom": 0, "magnetic_order": "none"}, "notes_on_the_results": {"notes": ["With r²SCAN, VASP also relaxed the states that are stable or nearly so in a larger supercell, of 190 atoms whose images lie 12.7 Å apart, and corrected them likewise. That changed their energies by −0.06 eV at +3, −0.01 eV at +2, −0.02 eV at +1, −0.16 eV at 0, −0.15 eV at −1 and −0.28 eV at −2. HSE06 wasn't run in that cell, and its energies at those charges are given the same changes. A still larger cell might move a level by up to as much again, either way.", "As the Fermi level rises through the gap, the defect's charge seems to go from +3 to +2, then +1, then −1. (+3/+2) lies 0.71 eV above the valence-band top and 7.39 eV below the conduction-band bottom. (+2/+1) lies 2.76 eV above the valence-band top and 5.34 eV below the conduction-band bottom. (+1/−1) isn't settled: at a charge of 0, the study in r²SCAN, with self-interaction taken out, traps its electron, and the hybrid binds it less than that study does, and by under 0.6 eV if at all, starting from a structure from that study. Whatever that state's energy, the charges +1 and −1 cross 7.22 eV above the valence-band top and 0.88 eV below the conduction-band bottom, so the donor level is at least that deep. The charge of −1 may not be stable at all, since the state at a charge of 0 may lie lower.", "Counting from the valence-band top, the study from r²SCAN's energies, in the same gap, has (+3/+2) at 1.25 eV; (+2/+1) at 2.89 eV; (+1/0) at 6.64 eV; (0/−1) unsettled at 7.83 eV. That study's energy at a charge of 0 isn't plain r²SCAN's, whose self-interaction tends to spread a carrier. The trapped electron's energy is taken from its orbital, as calculated in the same structure without that carrier. Not all of that study's levels are settled.", "At a charge of +1, it has 6 O at 2.02 to 2.09 Å and 2 Al at 2.18 Å. At a charge of +2, with one unpaired electron and 71% of the atoms' spin on one Cu, it has 6 O at 1.91 to 2.01 Å and 2 Al at 2.26 Å. At a charge of −1, it has 4 O at 2.02 to 2.33 Å and 4 Al at 2.18 to 2.33 Å, and one O atom has moved 1.2 Å away from it. At a charge of +3, with two unpaired electrons and 50% of the atoms' spin on one Cu, it has 6 O at 1.92 Å and 2 Al at 2.29 Å.", "At a charge of −3 it can rearrange, but the best such structure that was found misses being stable by 0.77 eV where it comes nearest: it has 3 O at 2.02 to 2.45 Å and 4 Al at 2.21 to 2.27 Å, and 2 O atoms have moved 1.1 to 1.3 Å away from it.", "The defect's own relaxation in HSE06 gained 0.01 eV at +3, 0.01 eV at +2, 0.01 eV at +1, 0.04 eV at −1, 0.04 eV at −2 and 0.02 eV at −3. With self-interaction taken out, the study in r²SCAN traps an electron 1.45 eV from the conduction-band bottom, at a charge of 0. Methods can differ by half an eV or more on such a carrier, even on one structure.", "At a charge of +2 the defect can capture an electron from the conduction-band bottom, which frees 5.34 eV. The atoms then move, by 1.4 amu^½ Å in mass-weighted distance, and give 1.51 eV to phonons, so the emission peaks at 3.83 eV. Of that relaxation, 0.53 eV is the correction for the cell's size, mostly for the ions' polarisation beyond it. The motion and its forces are only those within the cell. By the forces that set off that motion, the phonons' mean energy is 88 meV, and so the Huang–Rhys factor is 17. That makes the band 0.86 eV wide at half its height in the cold, and 0.89 eV at 300 K. The two states' parabolas cross 2.4 eV up, which is the classical barrier to capture without light. Any error in HSE06's gap passes into these energies. Stiff modes rule the phonons' mean energy, so the Huang–Rhys factor is a lower bound. This isn't the light of a transition within Cu's own d or f shells, which wasn't calculated. In our one test, HSE06 put the emission of C in GaN 0.6 eV too low.", "These further numbers aren't settled. A state at a charge of 0 isn't counted, since a carrier is bound less than in r²SCAN with its self-interaction taken out. If it is counted, then by HSE06's own states, at +3, +2, +1, 0, −1, −2 and −3, the metastable (+1/0) lies 0.39 eV below the conduction-band bottom.", "HSE06 often makes so wide a gap too narrow, by a few tenths of an eV or, in the widest, by over 2 eV, so levels may lie further from one edge or both than is given, and one just inside the true gap may be missed.", "This defect has no settled list of stable charges in r²SCAN or HSE06, so the functionals aren't compared on those, or on whether it has donor or acceptor levels. Of the levels that can be compared, (+2/+1) differs most: r²SCAN, HSE06 and DD-RSH-CAM put it 36%, 34% and 50% of the way up their gaps, and differ by 16% of the gap. Levels that aren't settled in r²SCAN or HSE06 are left out of this comparison, and the functionals may differ more on those. These results aren't independent: each hybrid starts from r²SCAN's structures and spins and tries no other charge, and r²SCAN takes HSE06's band edges.", "Across a series of dopants between the atoms in this crystal, r²SCAN, HSE06 and DD-RSH-CAM agree on the trend of the levels that all three give as values. Among 8 dopants, 30 pairs of those levels have the same charges and lie at least 5% of the gap apart in some functional, and all three put 30 of these pairs in the same order. That leaves out any level that one of them doesn't settle, on which they may agree less. On whether a dopant can turn positive, negative, both or neither anywhere in the gap, they agree for 8 of the 8 whose stable charges all three give."]}, "run_times": {"this_property": ["Our DFT code, r²SCAN single point (10 atoms, 100 k-points): 6 s on 4 vCPUs (Intel Xeon).", "Our DFT code, HSE06 single point with band energies (10 atoms, 4×4×4 k-mesh, bands at 1 k-point): 9 s on 16 vCPUs (AMD EPYC).", "Our DFT code, r²SCAN single point with band energies (10 atoms, 6×6×6 k-mesh, bands at 4 k-points): 5 s on 4 vCPUs (Intel Xeon).", "Our DFT code, r²SCAN DFPT Γ-point phonons, permittivity and Born charges with their ground state (10 atoms, 100 k-points, further k-points of its own for the field's response): 9 s on 16 vCPUs (AMD EPYC).", "pydefect, finite-size charge corrections, 40 runs: 1 to 4 s each on 4 vCPUs, summing to 91 s.", "Its runs, timed or not, include those on the perfect crystal, and the semilocal search for the defect's structures."]}}